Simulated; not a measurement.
{"formula": "NiHfAsO6", "space_group": "P4_2nm", "property": "Bader charges", "method": {"name": "r²SCAN+U (U = 2.4 eV on Ni), with Bader's analysis of the density", "program": "our DFT code", "known_error": "In our tests on over 100 crystals, our DFT code's and VASP's mean charges of an element differed by 0.01 e in the median, and by about 0.3 e at most, in perchlorates, where our DFT code's match a calculation with all the electrons."}, "notes": ["Sites are numbered by element in the order of the structure's list, and are given only where an element's atoms differ by 0.05 e or more.", "A range is over the atoms of one site, which the magnetic order or its distortion makes unlike.", "A Bader charge is not an oxidation state: in a salt it's usually smaller, and in an alloy it also counts how the atoms share the space.", "Our own script averages the atoms' charges, and gives any maximum of the density on a bond between two like atoms of a non-metal or metalloid to those atoms.", "The values leave out spin–orbit coupling.", "The remaining notes are on the crystal's structure and ground state.", "In our tests on oxides, the gap in r²SCAN with a U missed measured ones by 0.5 eV on average, and was about as often too wide as too narrow.", "r²SCAN+U can choose the wrong magnetic order, or give one to a crystal that really has none."], "caution": "The crystal's structure or ground state is in some doubt; see the notes after the results.", "values": {"mean_charges_e": {"Ni": 1.5, "Hf": 2.74, "As": 2.91, "O": -1.19}, "charges_of_unlike_sites_e": {"O1": -1.17, "O2": -1.23, "O3": {"from": -1.22, "to": -1.16}}, "mean_basin_volumes_Å3": {"Ni": 8.0, "Hf": 9.8, "As": 5.9, "O": 11.8}}, "structure": {"cell": {"a": 4.616, "c": 8.863}, "sites": [["Ni", "2a", 0, 0, 0], ["Hf", "2a", 0, 0, 0.3298], ["As", "2a", 0, 0, 0.666], ["O", "4c", 0.1794, 0.1794, 0.8268], ["O", "4c", 0.1896, 0.1896, 0.5178], ["O", "4c", 0.2139, 0.2139, 0.1658]], "relaxed_in": "r²SCAN+U (U = 2.4 eV on Ni)", "starting_structure": "a calculated one from the Alexandria database"}, "ground_state": {"method": "r²SCAN+U", "program": "our DFT code", "energy_above_hull_meV_per_atom": 156, "magnetic_order": "ferromagnetic", "kind_of_order_is_decided_in_this_method": false}, "notes_on_the_results": {"notes": ["The remaining notes are on the crystal's structure and ground state.", "The magnetic order is undecided, since the lowest states are too close to rank with confidence.", "A distortion to a lower symmetry strains the crystal by up to 1.1% and shifts atoms by up to 0.07 Å, which is averaged out in the structure that is given."]}, "run_times": {"this_property": ["Our DFT code, r²SCAN+U single point with Bader charges (36 atoms, 270 k-points, spin-polarised): 7.0 min on 16 vCPUs (AMD EPYC)."]}}